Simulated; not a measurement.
{"formula": "NaBiVCl6", "space_group": "P-31c", "property": "effective masses", "method": {"name": "r²SCAN+U+rVV10 without spin–orbit coupling or phonons, as the bare bands' conductivity masses, averaged over each edge's carriers at 300 K", "program": "The DFT code and BoltzTraP2 26.3.1"}, "notes": ["A carrier's mass is the harmonic mean over directions.", "The distance to the next band is the least at one k-point, among the states within 0.1 eV of the edge.", "A density-of-states mass is that of one band with both spins which would hold as many carriers.", "Spin–orbit coupling on its heavy atoms can change the masses markedly.", "The moments are held in their order, which a real crystal may have lost at 300 K. Another order, even of nearly the same energy, can halve or double a heavy mass.", "These masses can depend strongly on the U, and with the same U two codes differed by a quarter in one of our tests. Real carriers in such a crystal may hop as small polarons, which are left out.", "The remaining notes are on the crystal's structure and ground state.", "In our tests on five chlorides and bromides, the gap in r²SCAN with a U was up to 1.5 eV too narrow.", "With spin–orbit coupling a gap in r²SCAN+U+rVV10 is usually too narrow, so it needn't be nearer the real one than the gap without.", "r²SCAN+U+rVV10 can choose the wrong magnetic order, or give one to a crystal that really has none."], "caution": "Some of these results are doubtful; see the notes after them.", "values": {"electron_mass_mₑ": 3.5, "electron_masses_by_direction_mₑ": {"in the ab plane": 2.8, "along c": 7.0}, "electron_density_of_states_mass_mₑ": 2.6, "effective_density_of_conduction_states_at_300_K_per_cm3": 1.1e+20, "conduction_bottom_at": "Γ", "distance_to_the_next_conduction_band_of_its_spin_eV": 0.0, "distance_to_the_conduction_bottom_of_the_other_spin_eV": 0.04, "hole_mass_mₑ": 12, "hole_masses_by_direction_mₑ": {"in the ab plane": 11, "along c": 15}, "hole_density_of_states_mass_mₑ": 5.9, "effective_density_of_valence_states_at_300_K_per_cm3": 3.6e+20, "valence_top_at": "Γ", "distance_to_the_next_valence_band_of_its_spin_eV": 0.0, "distance_to_the_valence_top_of_the_other_spin_eV": 1.93}, "structure": {"cell": {"a": 6.658, "c": 11.971}, "sites": [["Na", "2b", 0, 0, 0], ["Bi", "2c", "1/3", "2/3", 0.25], ["V", "2d", "2/3", "1/3", 0.25], ["Cl", "12i", 0.0251, 0.3634, 0.6283]], "relaxed_in": "r²SCAN+U+rVV10 (U = 1 eV on V)", "starting_structure": "a calculated one from the Alexandria database"}, "ground_state": {"method": "r²SCAN+U+rVV10", "program": "dft", "energy_above_hull_meV_per_atom": 7, "magnetic_order": "ferromagnetic", "kind_of_order_is_decided_in_this_method": false}, "notes_on_the_results": {"notes": ["The remaining notes are on the crystal's structure and ground state.", "The magnetic order is undecided, since the lowest states are too close to rank with confidence.", "The gap depends on the order: in r²SCAN+U+rVV10 and on the same k-points, another state, with opposed spins and no net moment, has a gap that is 0.07 eV wider."], "on_the_method": {"known_error": "We have no test on magnets or on bands as narrow as its electrons' and holes', whose masses depend strongly on the functional and the U, and whose real carriers often hop as small polarons."}}, "run_times": {"this_property": ["r²SCAN+U+rVV10 single point with band energies, 5 runs (18 atoms, 144 k-points, spin-polarised): from 19 s (bands at 10 k-points) to 93 s (bands at 320 k-points) on 16 vCPUs (Intel Xeon), summing to 4.5 min.", "BoltzTraP2, band interpolation and Boltzmann transport (18 atoms, 14 bands, 114 irreducible k-points): 5 s on 4 vCPUs (Intel Xeon).", "Together these used 72 vCPU-minutes."]}}